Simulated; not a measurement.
{"formula": "Sr3AlN3", "space_group": "P2_1/c", "property": "refractive index and optical absorption", "method": {"name": "r²SCAN by independent particles, moved to HSE06's gap, without excitons, local fields, phonons or spin–orbit coupling", "program": "dft", "known_error": "In our tests on 54 crystals with direct gaps over 1.2 eV, it missed the refractive index measured below the gap by 3% on average, while Abbe numbers were about a quarter too high, and absorption near the edge was often only half the measured."}, "notes": ["The onsets share the error of HSE06's gap. In our tests on 150 semiconductors to which it gave 1 to 4 eV, HSE06 missed the measured gap by 0.3 eV on average, and was up to about 1 eV too narrow in ionic ones.", "The remaining notes are on the crystal's structure and ground state.", "The gap in r²SCAN is typically 20 to 30% too narrow, by our tests."], "caution": "The crystal's structure or ground state is in some doubt; see the notes after the results.", "structure": {"cell": {"a": 7.284, "b": 6.427, "c": 10.209, "beta": 94.16}, "sites": [["Sr", "4e", 0.0583, 0.141, 0.1512], ["Sr", "4e", 0.3567, 0.7028, 0.7998], ["Sr", "4e", 0.362, 0.1996, 0.9299], ["Al", "4e", 0.1551, 0.5854, 0.0605], ["N", "4e", 0.1, 0.0426, 0.3908], ["N", "4e", 0.2505, 0.6384, 0.5333], ["N", "4e", 0.3224, 0.0661, 0.6784]], "relaxed_in": "r²SCAN", "starting_structure": "a guess, made by putting other elements into another crystal's structure, and relaxing or resizing it with learned potentials"}, "values": {"refractive_index_at_long_wavelengths": 2.31, "electronic_permittivity": 5.32, "refractive_index_at_589_nm": 2.44, "refractive_index_at_589_nm_by_polarisation": {"at 18° from a": 2.41, "at 14° from c": 2.44, "along b": 2.48}, "birefringence_at_long_wavelengths": 0.045, "birefringence_at_589_nm": 0.072, "abbe_number": 12, "onset_of_direct_absorption_at_1_per_μm_eV": 3.2, "onset_above_band_gap_eV": 0.35, "onset_of_direct_absorption_at_10_per_μm_eV": 3.48, "direct_absorption_at_589_nm_per_μm": 0, "efficiency_of_an_ideal_solar_cell_0.5_μm_thick_by_direct_absorption_percent": 2.5}, "ground_state": {"method": "r²SCAN", "program": "dft", "energy_above_hull_meV_per_atom": 14, "magnetic_order": "none"}, "notes_on_the_results": {"notes": ["Every transition is moved up by 0.50 eV, which makes the least direct gap 3.00 eV, as in HSE06. The band gap in HSE06 is 2.84 eV, and without phonons nothing is absorbed between the two.", "The transition across r²SCAN's least direct gap, at Γ, is forbidden or nearly so: its Kane energy 2|p|²/m is under 0.01 eV. The first transition at that point whose mean Kane energy is 1 eV or more lies 0.19 eV higher.", "Some polarisation reaches 1 per μm at 3.18 eV, and at 3.32 eV all of them do, a spread of 0.14 eV. The first polarisation lies perpendicular to the ab plane and the last along a, 89° apart.", "Up to 10 eV, the mean ε₂, smoothed, has a peak of 6.7 at 5.6 eV.", "Sunlight (AM1.5G) offers 2.8 mA/cm² above the band gap of 2.84 eV, of which a film 500 nm thick on a mirror, with no reflection at its front, absorbs 1.1 by direct transitions. With only the radiative loss of a perfect absorber with that gap, a film's efficiency would be 2.5%.", "The remaining notes are on the crystal's structure and ground state.", "Learned potentials relaxed some other structures of this formula and put them higher, and DFT didn't calculate them, so one may still be lower."]}, "run_times": {"this_property": ["HSE06 single point with band energies (28 atoms, 24 k-points, bands at 7 k-points): 52 s on 16 vCPUs (AMD EPYC).", "r²SCAN single point with independent-particle optics (28 atoms, 36 k-points, 156 empty bands): 14 min on 4 vCPUs (AMD EPYC).", "r²SCAN single point with independent-particle optics (28 atoms, 36 k-points, 1 k-point for the optics, 103 empty bands): 11 s on 16 vCPUs (AMD EPYC).", "Together these used 74 vCPU-minutes."]}}